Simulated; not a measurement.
{"formula": "DySb", "space_group": "Fm-3m", "property": "Seebeck coefficient against doping and temperature", "of": {"carriers": "electrons"}, "method": {"name": "Boltzmann equation at a constant relaxation time, on r²SCAN's bands with spin–orbit coupling and without rVV10", "program": "VASP 6.6.1 and BoltzTraP2 26.3.1", "known_error": "In our tests on six undoped semimetals at 300 K, it had the wrong sign in four, and missed the measured coefficients by 9 to 177 μV/K. In later tests with our DFT code on ScAs and WSi₂, whose bands overlap by over 1 eV, it had the right signs, and missed their small coefficients by up to 7 μV/K. Our only test on a doped crystal whose bands overlap by over 0.1 eV in r²SCAN was Cu₃SbSe₄, which is really a semiconductor, and there it missed measured coefficients by up to 340 μV/K."}, "notes": ["The bands are VASP's, with its own PAW files, since our DFT code can't give spin–orbit coupling with the PAW files that we made to hold 4f in the core. So their gap without the coupling can differ from the ground state's.", "Each mass is that of one parabolic band with as many electrons and the same conductivity or Seebeck coefficient. Those are of the electrons alone, and count the undoped crystal's own among them.", "While one sign of carrier conducts, the coefficient depends on how the relaxation time changes with energy, and not on its length. The second set of values has scattering in proportion to the density of states, which in doped crystals missed measurements by more, nearly always falling short, and sometimes had the wrong sign. Among undoped semimetals it had the measured sign in CoSi, NbP, NbAs, TaAs and ScAs, but on r²SCAN's bands not in Fe₂VAl.", "Doping only moves the Fermi level in the static crystal's bands, which is crude at 10²¹ per cm³. Phonon drag and polarons are left out, and whether the crystal can be so doped or so heated isn't calculated.", "The remaining notes are on the crystal's structure and ground state.", "Dy is calculated as trivalent, with its 4f electrons held in the core, so their moment and levels are left out. Its PAW file is pslibrary's, regenerated with an added f projector that was set by agreement with VASP.", "The ground state's values with spin–orbit coupling are our DFT code's without it, plus the changes that VASP finds in r²SCAN, since our DFT code can't add it with our PAW files that hold 4f electrons in the core."], "caution": "Some of these results are doubtful; see the notes after them.", "values": {"net_doping_per_cm3": [1e+18, 1e+19, 1e+20, 1e+21], "seebeck_coefficient_microvolt_per_K": {"300 K": [-7, -7, -7, -10], "600 K": [-13, -13, -14, -19], "900 K": [-18, -18, -20, -28]}, "seebeck_coefficient_with_scattering_by_density_of_states_microvolt_per_K": {"300 K": [-4, -4, -4, -2], "600 K": [-6, -6, -6, -4], "900 K": [-8, -8, -8, -7]}, "conductivity_over_relaxation_time_1e18_per_ohm_m_s": {"300 K": [110, 110, 120, 150], "600 K": [110, 120, 120, 150], "900 K": [120, 120, 120, 150]}, "undoped_seebeck_coefficient_microvolt_per_K": {"300 K": -7, "600 K": -13, "900 K": -18}, "undoped_seebeck_coefficient_with_scattering_by_density_of_states_microvolt_per_K": {"300 K": -4, "600 K": -6, "900 K": -8}, "undoped_conductivity_over_relaxation_time_1e18_per_ohm_m_s": {"300 K": 110, "600 K": 110, "900 K": 120}, "undoped_carriers_of_each_sign_per_cm3": {"300 K": 4.8e+20, "600 K": 5e+20, "900 K": 5.3e+20}, "fermi_level_above_the_conduction_band_bottom_eV": {"300 K": [0.43, 0.44, 0.46, 0.67], "600 K": [0.43, 0.44, 0.46, 0.67], "900 K": [0.43, 0.43, 0.46, 0.66]}, "conductivity_mass_in_electron_masses": {"300 K": [0.22, 0.22, 0.22, 0.28], "600 K": [0.22, 0.22, 0.23, 0.29], "900 K": [0.23, 0.23, 0.24, 0.29]}, "seebeck_mass_in_electron_masses": {"300 K": [0.5, 0.5, 0.52, 0.62], "600 K": [0.51, 0.51, 0.53, 0.62], "900 K": [0.53, 0.53, 0.54, 0.63]}, "highest_power_factor_over_relaxation_time_1e10_W_per_m_K2_s": {"300 K": 1.4, "600 K": 5.4, "900 K": 12}, "doping_at_that_power_factor_per_cm3": {"300 K": 1e+21, "600 K": 1e+21, "900 K": 1e+21}, "seebeck_coefficient_at_that_power_factor_microvolt_per_K": {"300 K": -10, "600 K": -19, "900 K": -28}, "overlap_of_these_bands_eV": 1.32}, "structure": {"cell": {"a": 6.157}, "sites": [["Dy", "4a", 0, 0, 0], ["Sb", "4b", 0.5, 0.5, 0.5]], "relaxed_in": "r²SCAN+rVV10", "starting_structure": "a measured one from the Crystallography Open Database"}, "ground_state": {"method": "r²SCAN+rVV10", "program": "our DFT code", "energy_above_hull_meV_per_atom": 0, "magnetic_order_without_4f_moments": "none"}, "notes_on_the_results": {"notes": ["The undoped crystal's own electrons and holes change the coefficient by 10 μV/K or more up to 10²⁰ per cm³ at 300 K, up to 10²¹ at 600 K and up to 10²¹ at 900 K, and the second set's often at heavier doping and lower temperature too. Those values hang on the overlap, and on giving electrons and holes the same relaxation time. r²SCAN can close a real gap. In our DFT code and without spin–orbit coupling, HSE06 gives these bands no gap.", "The bands have an overlap of 1.32 eV, against an overlap of 1.04 eV without spin–orbit coupling. A narrow gap or an overlap can change much with the method, and these results with it. The 4f electrons of Dy are held in the core. That leaves out their moments, which would scatter the carriers, and their levels, which may lie in the gap and trap them.", "Within 0.3 eV of their bottom, the conduction bands have minima at X (3 valleys). Valleys with a barrier of under 15 meV between them count as one.", "BoltzTraP2 interpolated the bands from 599 k-points that symmetry leaves distinct, and misses further points in and around the overlap by about 1 meV.", "If the real crystal has a gap, even HSE06 may leave it too narrow or closed, since the structure was relaxed without one, which can move the bonds that set it.", "The undoped values hang on the overlap, and the coefficient above all on the assumption that electrons and holes have the same relaxation time.", "The highest power factor is sought among the dopings of 10¹⁷ to 10²¹ per cm³ that give the coefficient the carriers' own sign, and leave the Fermi level within 0.5 eV of the overlap. At 300, 600 and 900 K it is still rising at one of those limits. At 300, 600 and 900 K its coefficient is under 100 μV/K in size, so the carriers' own conduction of heat would leave a poor thermoelectric."]}, "run_times": {"this_property": ["VASP, r²SCAN single point, 2 runs (2 atoms): 13 s (5×5×5 k-mesh, light settings) and 33 s (12×12×12 k-mesh) on 4 vCPUs (AMD EPYC).", "VASP, r²SCAN single point with band energies (2 atoms, 9×9×9 k-mesh, bands at 72 k-points): 39 s on 4 vCPUs (AMD EPYC).", "VASP, r²SCAN+SOC single point with band energies, 4 runs (2 atoms, 1,024 k-points): from 4.4 min (bands at 35 k-points) to 17 min (bands at 246 k-points) on 4 vCPUs, summing to 46 min.", "BoltzTraP2, band interpolation and Boltzmann transport (2 atoms, 8 bands, 599 irreducible k-points): 32 s on 4 vCPUs (AMD EPYC).", "BoltzTraP2, band interpolation and search for valleys (2 atoms, 8 bands, 599 irreducible k-points): 30 s on 4 vCPUs (AMD EPYC).", "Together these used 3.2 vCPU-hours."]}}